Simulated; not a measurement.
{"formula": "Na8SiSb4", "space_group": "Fd-3m", "property": "electric field gradients and quadrupole couplings", "method": {"name": "r²SCAN+rVV10", "program": "dft", "known_error": "In our tests on 74 crystals, 83 quadrupole couplings of various elements lay typically 10% from the measured ones, and within 25% four times in five, though small ones can be far off."}, "notes": ["The gradients are for atoms at rest. Vzz is the tensor's principal value of largest size. A coupling is the size of eQVzz/h, for the isotope's tabulated quadrupole moment Q (Stone, IAEA, INDC(NDS)-0833, 2021). A site's number counts its element's sites in the structure's order.", "Spin–orbit coupling is left out, which can move the gradients at and beside Sb. In our tests it moved some heavy elements' by next to nothing, and Bi's in Bi₂Se₃ by over half.", "The remaining notes are on the crystal's structure and ground state.", "With spin–orbit coupling a gap in r²SCAN+rVV10 is usually too narrow, so it needn't be nearer the real one than the gap without."], "caution": "The crystal's structure or ground state is in some doubt; see the notes after the results.", "structure": {"origin_choice": 2, "cell": {"a": 14.468}, "sites": [["Na", "16c", 0, 0, 0], ["Na", "48f", 0.3976, 0.125, 0.125], ["Si", "8a", 0.125, 0.125, 0.125], ["Sb", "32e", 0.2306, 0.2306, 0.2306]], "relaxed_in": "r²SCAN+rVV10", "starting_structure": "a guess, made by putting other elements into another crystal's structure, and relaxing or resizing it with learned potentials"}, "values": {"sites": {"Na1": {"Vzz_1e21_V_per_m2": -0.3, "asymmetry": 0.0, "isotope": "23Na", "quadrupole_coupling_size_MHz": 0.747, "highest_NQR_line_MHz": 0.373}, "Na2": {"Vzz_1e21_V_per_m2": -0.78, "asymmetry": 0.27, "isotope": "23Na", "quadrupole_coupling_size_MHz": 1.97, "highest_NQR_line_MHz": 0.998}, "Si": {"Vzz_1e21_V_per_m2": 0.0}, "Sb": {"Vzz_1e21_V_per_m2": 32.3, "asymmetry": 0.0, "Vzz_axis": "along ⟨111⟩ (towards a neighbouring Si)", "isotope": "121Sb", "quadrupole_coupling_size_MHz": 425, "highest_NQR_line_MHz": 127}}}, "ground_state": {"method": "r²SCAN+rVV10", "program": "dft", "energy_above_hull_meV_per_atom": 3, "magnetic_order": "none"}, "notes_on_the_results": {"notes": ["Among the atoms of Sb, Vzz lies along 4 different directions.", "By Löwdin's projections, Sb's p orbital along the axis of Vzz holds 1.11 electrons, and the two across it 1.65 each on average. These counts move charge from anions to cations, so they compare only between sites with like neighbours, and to about 0.03 electron. In our tests such counts followed large changes of a gradient, but not always those of about 10%.", "The remaining notes are on the crystal's structure and ground state.", "The ground state's band edges weren't searched for again with spin–orbit coupling, so its gap with that may be too wide.", "In r²SCAN+rVV10, a gap as narrow as this crystal's is often half the real one, or less."]}, "run_times": {"this_property": ["r²SCAN+rVV10 single point with electric field gradients (26 atoms, 4×4×4 k-mesh): 14 s on 16 vCPUs (Intel Xeon).", "r²SCAN+rVV10 single point (26 atoms, 4×4×4 k-mesh): 16 s on 16 vCPUs (Intel Xeon).", "Together these used 8.0 vCPU-minutes."]}}